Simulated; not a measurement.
{"formula": "Ta4Rh5Sb5", "space_group": "I-4", "property": "Bader charges", "method": {"name": "r²SCAN, with Bader's analysis of the density", "program": "our DFT code", "known_error": "In our tests on over 100 crystals, our DFT code's and VASP's mean charges of an element differed by 0.01 e in the median, and by about 0.3 e at most, in perchlorates, where our DFT code's match a calculation with all the electrons."}, "notes": ["Sites are numbered by element in the order of the structure's list, and are given only where an element's atoms differ by 0.05 e or more.", "A Bader charge is not an oxidation state: in a salt it's usually smaller, and in an alloy it also counts how the atoms share the space.", "Our own script averages the atoms' charges, and gives any maximum of the density on a bond between two like atoms of a non-metal or metalloid to those atoms.", "The values leave out spin–orbit coupling."], "caution": "The crystal's structure or ground state is in some doubt; see the notes after the results.", "structure": {"cell": {"a": 9.673, "c": 6.176}, "sites": [["Ta", "8g", 0.0981, 0.1995, 0.2538], ["Rh", "2a", 0, 0, 0], ["Rh", "8g", 0.1082, 0.7142, 0.4778], ["Sb", "2c", 0, 0.5, 0.25], ["Sb", "8g", 0.0898, 0.2154, 0.7573]], "relaxed_in": "r²SCAN", "starting_structure": "a calculated one from the Open Quantum Materials Database"}, "values": {"mean_charges_e": {"Ta": 1.45, "Rh": -1.15, "Sb": 0.0}, "charges_of_unlike_sites_e": {"Rh1": -1.29, "Rh2": -1.12, "Sb1": -0.11, "Sb2": 0.02}, "mean_basin_volumes_Å3": {"Ta": 15.4, "Rh": 20.9, "Sb": 24.6}}, "ground_state": {"method": "r²SCAN", "program": "our DFT code", "energy_above_hull_meV_per_atom": 0, "magnetic_order": "none"}, "notes_on_the_results": {"notes": ["The remaining notes are on the crystal's structure and ground state.", "Without spin–orbit coupling, a narrow gap in r²SCAN of a compound of Sb, Te, Hg or Tl can be too wide as well as too narrow."]}, "run_times": {"this_property": ["Our DFT code, r²SCAN single point with Bader charges (14 atoms, 160 k-points): 61 s on 4 vCPUs (AMD EPYC)."]}}